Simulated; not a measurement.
{"formula": "La3Au3Bi4", "space_group": "I-43d", "property": "surface energy and band edges", "of": {"face": "(1 1 0)", "termination": "half a plane of Bi, with LaAu at 0.91 Å beneath it as cut"}, "method": {"name": "r²SCAN+rVV10 on a slab, with HSE06 for the band edges that are marked so", "program": "dft", "known_error": "In our tests on ten faces, ionisation energies were on average 0.4 eV off in HSE06 and 0.8 in r²SCAN, and up to 1.1 and 1.7 too low (MgO), and seven faces' affinities 0.3 and 0.4 eV off on average, and up to 0.9 and 1.2; the surface energy is untested."}, "notes": ["The band edges given are the crystal's own.", "The surface stress is rough: in our test on one face of a metal, it went from 0.8 to 1.9 N/m with the mesh and the thickness.", "The cut leaves half of one plane on each side, and a face that ends in a whole plane can have very different values.", "The cut breaks 15.9 La–Bi (3.53 to 3.62 Å), 5.3 Au–Bi (2.91 Å) and 5.3 La–Au (3.16 Å) bonds per nm², for the two new faces together.", "The slab is bare and stoichiometric. A learned potential (PET-OMat) chose its cut and starting positions, from which r²SCAN+rVV10 relaxed it, with its middle held. A reconstruction may have been missed.", "The remaining notes are on the crystal's structure and ground state.", "The ground state's band edges weren't searched for again with spin–orbit coupling, so its gap with that may be too wide. The ground state's two gaps alone don't show whether spin–orbit coupling has inverted the bands.", "Without spin–orbit coupling, the gap in r²SCAN+rVV10 of a compound of Pb, Bi or Po can be far wider than the real one, as it is in PbTe and Bi₂Te₃.", "With spin–orbit coupling a gap in r²SCAN+rVV10 is usually too narrow, unless the bands are inverted, so it needn't be nearer the real one than the gap without."], "caution": "Some of these results are doubtful; see the notes after them.", "structure": {"cell": {"a": 10.334}, "sites": [["La", "12a", 0.375, 0, 0.25], ["Au", "12b", 0.875, 0, 0.25], ["Bi", "16c", 0.0874, 0.0874, 0.0874]], "relaxed_in": "r²SCAN+rVV10", "starting_structure": "a calculated one from the Materials Project", "slab": {"atoms": 60, "thickness_A": 21.9, "surface_cell": {"a": 8.95, "b": 8.95, "gamma": 109.5}}}, "values": {"surface_energy_J_per_m2": 1.09, "ionisation_energy_eV": 4.51, "electron_affinity_eV": 3.92, "ionisation_energy_hse06_eV": 4.56, "electron_affinity_hse06_eV": 3.79, "work_function_eV": 4.2, "gap_at_face_eV": 0.0, "tensile_surface_stress_averaged_over_directions_N_per_m": 1.1, "outer_atoms_move_out_from_slab_middle_A": {"Bi": 0.02}}, "ground_state": {"method": "r²SCAN+rVV10", "program": "dft", "energy_above_hull_meV_per_atom": 0, "magnetic_order": "none"}, "notes_on_the_results": {"notes": ["The face has states of its own at the Fermi level. Moments or a larger reconstruction could open a gap and lower the energy.", "HSE06 was run on a mesh that is coarse for a slab with no gap, so its band edges are less sure.", "The values leave out spin–orbit coupling, which takes the crystal's gap from 0.59 to 0.39 eV, and can move both band edges. If it inverts the bands, the real face may have states that cross the gap.", "Another cut of this face gives 1.08 J/m², as the mean of its two sides."]}, "run_times": {"this_property": ["The learned potential PET-OMat, first guess at the structure, which DFT may not use (20 atoms): 7 s on 4 vCPUs (AMD EPYC).", "The learned potential PET-OMat, screening and relaxations of candidate slabs, 3 runs (at most 128 atoms): from 74 s (1 face) to 2.3 min (7 faces) on 16 vCPUs, summing to 5.5 min.", "r²SCAN+rVV10 single point, 26 runs: from 17 s (40 atoms, 9 k-points, cell with vacuum) to 11 min (100 atoms, 28 k-points, cell with vacuum) on 16 vCPUs, summing to 95 min.", "r²SCAN+rVV10 single point, 3 runs (20 atoms): from 33 s (64 k-points) to 49 s (80 k-points) on 4 vCPUs (AMD EPYC), summing to 2.0 min.", "r²SCAN+rVV10 relaxation in a fixed cell, 15 runs (cell with vacuum): from 52 s (40 atoms, 9 k-points, 7 steps) to 10 min (100 atoms, 15 k-points, 5 steps) on 16 vCPUs, summing to 51 min.", "HSE06 single point with band energies (20 atoms, 3×3×3 k-mesh, bands at 3 k-points): 1.8 min on 16 vCPUs (AMD EPYC).", "r²SCAN+rVV10 single point with band energies, 2 runs (20 atoms, bands at 1 k-point): 11 s (3×3×3 k-mesh) and 32 s (32 k-points) on 4 vCPUs.", "r²SCAN+rVV10 single point with band energies (60 atoms, 49 k-points, bands at 20 k-points, cell with vacuum): 9.7 min on 16 vCPUs (Intel Xeon).", "HSE06 single point, 5 runs (cell with vacuum): from 1.8 min (40 atoms, 4 k-points) to 9.9 min (40 atoms, 9 k-points) on 16 vCPUs, summing to 24 min.", "Together these used 50 vCPU-hours.", "These runs were for 6 cuts of its faces together."]}}